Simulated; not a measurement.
{"formula": "Na3OI", "space_group": "Pm-3m", "property": "band gap", "method": {"name": "HSE06, without phonons or spin–orbit coupling, but for the values that name the coupling", "program": "dft", "known_error": "In our tests on 150 semiconductors to which it gave 1 to 4 eV, HSE06 missed the measured gap by 0.3 eV on average, and was up to about 1 eV too narrow in ionic ones."}, "notes": ["The change that spin–orbit coupling makes to the gap is from HSE06 made self-consistent with it."], "caution": "The crystal's structure or ground state is in some doubt; see the notes after the results.", "values": {"band_gap_eV": 3.48, "gap_type": "direct", "valence_top_at": "Γ", "conduction_bottom_at": "Γ", "least_direct_gap_eV": 3.48, "band_gap_with_spin_orbit_eV": 3.43, "least_direct_gap_with_spin_orbit_eV": 3.43}, "structure": {"cell": {"a": 4.667}, "sites": [["Na", "3c", 0, 0.5, 0.5], ["O", "1b", 0.5, 0.5, 0.5], ["I", "1a", 0, 0, 0]], "relaxed_in": "r²SCAN", "starting_structure": "a calculated one from the Open Quantum Materials Database"}, "ground_state": {"method": "r²SCAN", "program": "dft", "energy_above_hull_meV_per_atom": 0, "band_gap_eV": 2.83, "band_gap_with_spin_orbit_eV": 2.8, "magnetic_order": "none"}, "notes_on_the_results": {"notes": ["The remaining notes are on the crystal's structure and ground state.", "Learned potentials relaxed some other structures of this formula and put them higher, and DFT didn't calculate them, so one may still be lower."]}, "run_times": {"this_property": ["HSE06 single point with band energies (5 atoms, 5×5×5 k-mesh, bands at 2 k-points): 6 s on 16 vCPUs (AMD EPYC).", "HSE06 single point (5 atoms, 32 k-points): 5 s on 16 vCPUs (AMD EPYC).", "HSE06+SOC single point (5 atoms, 32 k-points): 10 s on 16 vCPUs (AMD EPYC).", "Together these used 5.6 vCPU-minutes."]}}